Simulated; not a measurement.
{"formula": "Li4ZnAl3", "space_group": "P-4m2", "property": "Bader charges", "method": {"name": "r²SCAN, with Bader's analysis of the density", "program": "our DFT code", "known_error": "In our tests on over 100 crystals, our DFT code's and VASP's mean charges of an element differed by 0.01 e in the median, and by about 0.3 e at most, in perchlorates, where our DFT code's match a calculation with all the electrons."}, "notes": ["Sites are numbered by element in the order of the structure's list, and are given only where an element's atoms differ by 0.05 e or more.", "A Bader charge is not an oxidation state: in a salt it's usually smaller, and in an alloy it also counts how the atoms share the space.", "Our own script averages the atoms' charges, and gives any maximum of the density on a bond between two like atoms of a non-metal or metalloid to those atoms.", "Electrons between the atoms, as in an electride, count as an atom's unless the density has a maximum there."], "values": {"mean_charges_e": {"Li": 0.84, "Zn": -1.41, "Al": -0.65}, "charges_of_unlike_sites_e": {"Al1": -0.9, "Al2": -0.53}, "mean_basin_volumes_Å3": {"Li": 3.6, "Zn": 28.1, "Al": 26.5}}, "structure": {"cell": {"a": 4.414, "c": 6.267}, "sites": [["Li", "1a", 0, 0, 0], ["Li", "1c", 0.5, 0.5, 0.5], ["Li", "2g", 0, 0.5, 0.2383], ["Zn", "1b", 0.5, 0.5, 0], ["Al", "1d", 0, 0, 0.5], ["Al", "2g", 0, 0.5, 0.7576]], "relaxed_in": "r²SCAN", "starting_structure": "a calculated one from the Open Quantum Materials Database"}, "ground_state": {"method": "r²SCAN", "program": "our DFT code", "energy_above_hull_meV_per_atom": 0, "magnetic_order": "none"}, "run_times": {"this_property": ["Our DFT code, r²SCAN single point with Bader charges (8 atoms, 720 k-points): 20 s on 4 vCPUs (Intel Xeon)."]}}